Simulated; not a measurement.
{"formula": "LaZr4Se8", "space_group": "R-3m", "property": "optical response and colour of a metal", "method": {"name": "r²SCAN+rVV10", "program": "dft", "known_error": "In our tests on 21 metals, its reflectance near 633 nm missed the measured one by 4 percentage points in the median, but by 19 to 28 in copper, TiN and AuAl₂, and in an earlier test by 38 in VN."}, "notes": ["The spectrum is that of independent particles, without local fields or spin–orbit coupling. The free electrons' damping isn't calculated, but taken as 0.1 eV. The transitions between bands are smeared by 0.1 eV, and their lifetimes, which would smooth peaks and dips, are left out.", "A reflectance is a flat surface's at normal incidence, and the colour is that of its mirror reflection in daylight. They and ε are means over polarisations. The film is free-standing and has that mean ε, and the sunlight is AM1.5G. The sphere is far smaller than the wavelength, and a value for a range is a mean over photon energy.", "r²SCAN+rVV10 misplaces the f levels of La, so the transitions from or to them are unreliable.", "The lowest plasmon is taken as the first energy at which ε₁ rises through zero with an ε₂ under 2, or under 5 if that zero is sharp. The strongest peak of energy loss can lie far higher."], "structure": {"cell": {"a": 7.559, "c": 21.013}, "sites": [["La", "3a", 0, 0, 0], ["Zr", "3b", 0, 0, 0.5], ["Zr", "9d", 0.5, 0, 0.5], ["Se", "6c", 0, 0, 0.242], ["Se", "18h", 0.162, 0.838, 0.5774]], "relaxed_in": "r²SCAN+rVV10", "starting_structure": "a calculated one from the Alexandria database"}, "values": {"unscreened_plasma_energy_of_free_electrons_eV": 3.12, "least_unscreened_plasma_energy_over_polarisations_eV": 1.25, "polarisation_of_plasmon_and_onset": "across c", "lowest_plasmon_eV": 1.34, "interband_onset_eV": null, "width_of_clear_window_above_plasmon_eV": 0.43, "reflectance_percent": {"450 nm": 30, "550 nm": 42, "633 nm": 33, "650 nm": 31}, "permittivity_at_633_nm": {"ε1": 12, "ε2": 4.6}, "interband_ε2": {"0.5 eV": 15, "0.75 eV": 2.8, "1 eV": 0.8, "1.25 eV": 0.4, "1.5 eV": 0.4, "2 eV": 5.3, "3 eV": 3.7, "5 eV": 8.7}, "colour_CIELAB": {"L*": 69, "a*": -13, "b*": 12, "C*": 18}, "sunlight_absorbed_by_an_opaque_piece_percent": 63, "daylight_through_a_10_nm_film_percent": 41, "width_of_hyperbolic_range_eV": 0.73, "absorption_of_a_small_sphere_in_water_um2_per_um3": {"400 to 700 nm": 16, "700 to 1350 nm": 11}, "mean_interband_ε2_from_800_to_2500_nm": 2.5}, "ground_state": {"method": "r²SCAN+rVV10", "program": "dft", "energy_above_hull_meV_per_atom": 33, "magnetic_order": "none"}, "notes_on_the_results": {"notes": ["The free electrons' plasma energy is 3.12 eV (3.7 across c and 1.2 along c). The plasmon is given for light polarised across c, where the crystal conducts best. With the transitions between bands, the lowest plasmon lies at 1.34 eV, where that polarisation's ε₁ rises through zero and ε₂, with the free electrons' part, is 0.97. By axis, the lowest plasmons are: 1.34 eV across c and none under 8 eV (a zero at 0.45 eV is too damped) along c.", "Up to 8 eV, the mean ε₂ of the transitions between bands has local peaks of 11 at 2.3 eV and 11 at 5.8 eV. For light polarised across c, the ε₂ of the transitions between bands is already over 1 at 0.3 eV, the lowest energy that is looked at, so no onset is given. But it falls under 1 higher up. Counting only energies below 5 eV, it stays there longest from 1.01 eV, and that stretch ends at 1.77 eV. It stays under 1 from the plasmon up to 1.77 eV, which is a clear window of 0.43 eV.", "At 633 nm, depending on the polarisation, it reflects 34% across c and 30% along c, a contrast of 4 points.", "Between 0.5 and 5 eV, a small sphere of it in water absorbs with its most prominent peak at 1.19 eV, where its cross-section for each volume is 63 μm² per μm³ and ε is −3.3 + 1.3i for the polarisation that absorbs most. The sphere's plasmon needs ε₁ near −3.5 and a small ε₂.", "From 0.55 eV to 1.28 eV the crystal is hyperbolic: ε₁ is negative for one polarisation and positive for another, and in both larger in size than ε₂. The loss matters least at 0.96 eV, where ε is −11 + 2.8i across c and 6.8 + 0.57i along c. Its lower end is set by the positive ε₁, and just beyond it ε is 2.2 + 2.3i along c. Its upper end is set by the negative ε₁, and just beyond it ε is −1.0 + 1.1i across c."]}, "run_times": {"this_property": ["r²SCAN+rVV10 single point with independent-particle optics (13 atoms, 200 k-points, 222 bands, k·p interpolation between the k-points): 58 s on 16 vCPUs (Intel Xeon)."]}}